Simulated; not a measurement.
{"material": "perovskite CaTiO₃ with 1 Ga for Ti and 1 F for O in 8 formula units, in the lowest arrangement found, stress-free", "wanted": "its permittivity, soft modes and gap, as a capacitor's dielectric", "series": ["perovskite ATiO₃ with 1 Ga for Ti and 1 F for O in 8 formula units, in the lowest arrangement found, stress-free: A changes", "perovskite CaTiO₃ with 1 M for Ti and 1 F for O in 8 formula units, in the lowest arrangement found, stress-free: M changes", "perovskite CaTiO₃ with 1 Ga for Ti in 8 formula units, made neutral, in the lowest arrangement found, stress-free: what makes it neutral changes"], "method": "Plane-wave PAW DFT in VASP 6.6.1 (a patched build, r10), at 0 K and without spin, in a neutral periodic cell, Ca₈Ti₇GaO₂₃F. It has a cutoff of 600 eV, mostly the GW potentials, a correction for Pulay stress, and 8 k-points, moved a quarter of a step off Γ. The learned potential PET-MAD relaxed all 3 distinct arrangements of the added and missing atoms. It then searched for distortions from 40 shaken starts, and PBEsol relaxed its lowest 3 minima and went on from the lowest. Each functional relaxed the atoms and the lattice itself, and went on downhill wherever a vibration at Γ was unstable, alone or with a strain, whose stiffness was taken from the learned potential. So only distortions with this cell's period were tried. Force constants are by central differences: along all 117 directions in PBEsol, and along the soft and polar ones (22 in r²SCAN+rVV10 and 26 in the LDA) in the others, with PBEsol's between the rest. Optical permittivities and Born charges are by perturbation theory, which VASP doesn't have for meta-GGAs. So each permittivity that is labelled r²SCAN+rVV10 has that functional's structure and forces, but PBEsol's optical part and Born charges on that structure. For fields of 1 MV/cm, the atoms are relaxed at fixed strain under the field's forces on their zero-field Born charges, with the symmetry that the field leaves. Gaps are on a finer mesh through Γ. A hybrid's is for the r²SCAN+rVV10 structure, as PBEsol's gap there plus the hybrid's change from it on a coarse mesh. The dielectric-dependent hybrid is PBE0 with its share of exact exchange set to 1 over PBEsol's mean optical permittivity there. In r²SCAN+rVV10 the force on an atom of Ga has a numerical ripple as it crosses the real-space grid. That was measured by sliding the whole crystal rigidly, at one k-point, and taken off the force constants, though some of it remains in the structure and in the values in a field. ", "definitions": "Permittivities are relative and at fixed strain, for one domain with classical ions at 0 K, and have no part from moving walls, hopping defects or carriers. a, b and c are the conventional axes of the ideal perovskite structure, as this cell deforms them. Where it shears them, values along a, b and c are along the three perpendicular directions that lie nearest to them. A mean is a third of the trace. A numerical range is for every force constant being 0.1 eV/Å² stiffer or softer, and a permittivity is given as over a value where a direction that carries a dipole is too flat to resolve. The permittivity between two fields is the change in electric displacement over the change in field, each applied to the relaxed cell. An axis's soft mode is the lowest transverse vibration that gives at least a tenth of the ions' permittivity along it, or else the one that gives most. Where several give about a tenth, a slight change in the forces can change which that is. A negative frequency is an imaginary one. A polar distortion is one that allows a polarisation which the ions on their ideal sites wouldn't, and may be only a dopant's off-centring. Shifts are from the nearest ideal sites, less the anions' mean shift. Their polarisation has no part from the electrons, and includes that of the atoms that move around a dopant or vacancy, which isn't ferroelectricity. Space groups hold within 0.012 Å, and coordinations are Hoppe's effective ones. A cell's framework is the bonds of the cations on Ti's sites, up to 1.3 times each one's mean length. The cell counts as its phase while it keeps most of the ideal framework's bonds, gains few others, and keeps roughly its shape, so it may be tilted, distorted, or rebuilt around a dopant.", "known_errors": ["Against measurements, where the first method is judged by marks that were set beforehand. In these checks alone, a cell with any polar distortion counts as having a 1/ε of 0, since none of the measured crystals is ferroelectric.", "1/ε of titanates and KTaO₃ at room temperature, in r²SCAN+rVV10, PBEsol and the LDA: 5 values are off by a mean 46%, 61% and 32%, or with signs −43%, −61% and −12% (mark 20%). That misses. Scored again afterwards, with each polar cell's own permittivity: 5 values are off by a mean 36%, 42% and 32%, or with signs −33%, −41% and −12%.", "1/ε of rutile, titanates and BaZrO₃ under 50 K, in r²SCAN+rVV10, PBEsol and the LDA: 6 values are off by a mean 32%, 49% and 31%, or with signs −27%, −49% and −2.7% (mark 20%). That misses.", "1/ε between undoped oxides or their axes, in r²SCAN+rVV10, PBEsol and the LDA: 20 changes are off by 23%, 24% and 26% of their mean size (mark 50%); the sign is right in 20, 20 and 20 of 20 (mark 80%). That passes. Scored again afterwards, with each polar cell's own permittivity: 20 changes are off by 24%, 26% and 26% of their mean size; the sign is right in 20, 19 and 20 of 20.", "1/ε with doping or alloying, in rutile, perovskites and MgO, where Al in rutile has only a sign, in r²SCAN+rVV10, PBEsol and the LDA: 7 changes are off by 132%, 122% and 136% of their mean size (mark 50%); the sign is right in 8, 5 and 7 of 10 (mark 80%). That misses. Scored again afterwards, with each polar cell's own permittivity: 7 changes are off by 62%, 72% and 63% of their mean size; the sign is right in 8, 6 and 7 of 10.", "Whether a crystal, alloy or strained film is ferroelectric when cold, in r²SCAN+rVV10, PBEsol and the LDA: it's right in 17, 15 and 17 of 19 (mark 80%). That passes.", "SrTiO₃'s permittivity between ±1 MV/cm at room temperature, from a fit that is probably extrapolated, and which of two directions in rutile a field lowers more, in r²SCAN+rVV10, PBEsol and the LDA: 1 value is off by 39%, 54% and 17%, or with signs 39%, 54% and 17% (mark 30%); the sign is right in 1, 1 and 1 of 1 (mark 100%). That misses.", "Undoped oxides' soft modes at room temperature, in r²SCAN+rVV10, PBEsol and the LDA: 11 values are off by a mean 17%, 27% and 15%, or with signs −14%, −27% and −9% (mark 15%). That misses.", "Undoped oxides' lattice constants at room temperature, in r²SCAN+rVV10, PBEsol and the LDA: 12 values are off by a mean 0.2%, 0.3% and 1.2%, or with signs −0.2%, −0.3% and −1.2% (mark 0.5%). That passes.", "Undoped oxides' optical permittivity, which for the first method is PBEsol's on its structure, in r²SCAN+rVV10, PBEsol and the LDA: 7 values are off by a mean 15%, 16% and 15%, or with signs 15%, 16% and 15% (mark 10%). That misses.", "Undoped oxides' gaps, mostly optical ones, in HSE06, the dielectric-dependent hybrid, r²SCAN+rVV10, PBEsol and the LDA: 18 values are off by a mean 8%, 6%, 29%, 42% and 40%, or with signs −2.6%, 3.0%, −29%, −42% and −40% (mark 10%); 11 changes are off by 38%, 20%, 38%, 48% and 43% of their mean size (mark 50%); the sign is right in 10, 11, 10, 9 and 10 of 11 (mark 80%). That passes.", "Undoped CaTiO₃'s permittivity in r²SCAN+rVV10 is about 290 to 590 along its axes, against a measured 170 at room temperature (quoted by Železný and others).", "A ferroelectric cell's permittivity is that of one frozen domain. So a dopant or strain that makes it more polar can lower it here, and yet raise it at room temperature, by bringing the Curie point nearer. No such permittivity has a check against measurements.", "A finer k-mesh moved a soft mode's force constant by up to 0.1 eV/Å² in rutile, anatase and SrTiO₃, which is about 3% of a permittivity of 100, and 30% of one of 1,000. Equivalent axes can differ by as much. Four cases were repeated whole on finer meshes, which moved their gaps by under 1%.", "In the first 63 repeats in Quantum ESPRESSO, with other potentials, PBEsol's 1/ε differed by a median 3%. Soft crystals differed more: KTaO₃'s permittivity was about 330 here and 2,500 there, and BaO's 109 and 75.", "A doped cell is one arrangement, and not an average over them. So the arrangement, and the cell's shape, can decide the sign of a change, and of a trend with the share.", "The learned potential slightly favours polar forms. Of the first 135 cells that were searched again from another seed, two ended lower, by 1 and 4 meV per formula unit. "], "doubts": ["Some of these results are doubtful; see the notes after them."], "static_permittivity_along_a_b_c": {"r²SCAN+rVV10": [180, 234, 114], "PBEsol": [166, 138, 122], "LDA": [118, 201, 85.5]}, "mean_static_permittivity": {"r²SCAN+rVV10": 176, "PBEsol": 142, "LDA": 135}, "principal_static_permittivities": {"r²SCAN+rVV10": [113, 179, 235], "PBEsol": [119, 141, 166], "LDA": [85.3, 115, 204]}, "optical_permittivity_along_a_b_c": {"PBEsol on the r²SCAN+rVV10 structure": [5.86, 5.68, 5.82], "PBEsol": [5.83, 5.61, 5.8], "LDA": [5.89, 5.74, 5.84]}, "along a (the most polarisable axis in PBEsol)": {"static_permittivity's_numerical_range": {"r²SCAN+rVV10": [166, 198], "PBEsol": [154, 181], "LDA": [112, 125]}, "permittivity_between_fields_of_±1_MV_per_cm": {"r²SCAN+rVV10": 126, "PBEsol": 135, "LDA": 99.8}, "polarisation_gained_in_each_field_uC_per_cm2": {"r²SCAN+rVV10": [9.35, 12.81], "PBEsol": [8.65, 15.09], "LDA": [8.06, 9.44]}, "energy_stored_in_each_field_J_per_cm3": {"r²SCAN+rVV10": [3.99, 5.24], "PBEsol": [3.71, 5.95], "LDA": [3.66, 4.34]}}, "soft_mode_along_a_b_c_per_cm": {"r²SCAN+rVV10": [78, 78, 126], "PBEsol": [85, 101, 90], "LDA": [113, 82, 152]}, "its_share_of_the_ions'_permittivity": {"r²SCAN+rVV10": [0.14, 0.62, 0.25], "PBEsol": [0.22, 0.4, 0.21], "LDA": [0.47, 0.54, 0.18]}, "the_cell's_lowest_and_highest_optical_vibration_per_cm": {"PBEsol": [85, 800]}, "gap_eV": {"r²SCAN+rVV10": 2.82, "PBEsol": 2.49, "LDA": 2.46, "HSE06": 4.0, "dielectric-dependent hybrid": 4.03}, "dielectric-dependent_hybrid's_share_of_exact_exchange": 0.173, "space_group": {"r²SCAN+rVV10": "P1, with a polar distortion", "PBEsol": "P1, with a polar distortion", "LDA": "P1, with a polar distortion"}, "a_b_c_A": {"r²SCAN+rVV10": [3.805, 3.834, 3.793], "PBEsol": [3.802, 3.836, 3.787], "LDA": [3.766, 3.791, 3.749]}, "angles_deg": {"r²SCAN+rVV10": [89.9, 90.0, 91.0], "PBEsol": [89.9, 89.9, 91.2], "LDA": [89.9, 89.9, 91.3]}, "volume_per_formula_unit_A3": {"r²SCAN+rVV10": 55.32, "PBEsol": 55.21, "LDA": 53.52}, "mean_polar_shift_of_Ti_along_a_b_c_A": {"r²SCAN+rVV10": [0.004, 0.049, 0.011], "PBEsol": [0.013, 0.065, 0.011], "LDA": [0.001, 0.028, 0.009]}, "polarisation_of_the_ions'_shifts_by_formal_charges_uC_per_cm2": {"r²SCAN+rVV10": 5.7, "PBEsol": 8.0, "LDA": 3.0}, "mean_angle_at_the_anions_that_join_octahedra_deg": {"r²SCAN+rVV10": 153.8, "PBEsol": 153.2, "LDA": 152.5}, "what_explains_them_in_r²SCAN+rVV10": {"by_element": {"Ca": {"mean_bond_A": 2.457, "shortest_bond_A": 2.305, "coordination": 7.6, "largest_shift_A": 0.29, "mean_PBEsol_born_charge_along_a_b_c_e": [2.43, 2.5, 2.4]}, "Ti": {"mean_bond_A": 1.95, "shortest_bond_A": 1.803, "coordination": 5.9, "largest_shift_A": 0.17, "mean_PBEsol_born_charge_along_a_b_c_e": [6.68, 6.42, 6.69]}, "Ga": {"mean_bond_A": 1.963, "shortest_bond_A": 1.926, "coordination": 5.9, "largest_shift_A": 0.08, "mean_PBEsol_born_charge_along_a_b_c_e": [4.29, 3.42, 4.26]}, "O": {"largest_shift_A": 0.52, "mean_PBEsol_born_charge_along_a_b_c_e": [-3.0, -2.87, -3.0]}, "F": {"largest_shift_A": 0.51, "mean_PBEsol_born_charge_along_a_b_c_e": [-1.4, -2.25, -1.38]}}, "framework's_bonds": {"ideal": 48, "lost": 0, "new": 0}, "valence_edge": {"over_the_mean_potential_at_the_oxygen_cores_eV": 121.91, "elements'_shares": {"O": 0.94}}, "conduction_edge": {"over_the_mean_potential_at_the_oxygen_cores_eV": 124.74, "elements'_shares": {"Ti": 0.94, "O": 0.05}}}, "changes": {"from": "perovskite CaTiO₃, stress-free", "1000 over the mean static permittivity": {"r²SCAN+rVV10": 3.7, "PBEsol": 6.8, "LDA": 2.2, "methods_agree_on_the_sign": "yes", "note": "In PBEsol this change is only an estimate, since a direction in the cell that it's compared with is too flat to resolve. With a force constant of 0.02 eV/Å² there, 1000 over that cell's permittivity is 0.2, but it could be from 0 to 0.9."}, "the permittivity between fields of ±1 MV/cm along the most polarisable axis": {"r²SCAN+rVV10": -65.0, "PBEsol": -73.0, "LDA": -49.2, "methods_agree_on_the_sign": "yes"}, "the gap, in eV": {"r²SCAN+rVV10": -0.02, "PBEsol": 0.06, "LDA": 0.04, "HSE06": 0.03, "dielectric-dependent hybrid": 0.17, "methods_agree_on_the_sign": "too close to tell"}}, "r²SCAN+rVV10_structure": {"cell_A": [[7.609, -0.068, 0.003], [-0.068, 7.668, 0.009], [0.003, 0.009, 7.586]], "fractional_positions": {"Ca": "0.9748 0.0145 0.9989; 0.0247 0.9783 0.4997; 0.9783 0.5297 0.0044; 0.0166 0.4809 0.4960; 0.4843 0.0269 0.0029; 0.5211 0.9709 0.4967; 0.4770 0.5223 0.0014; 0.5265 0.4855 0.5002", "Ti": "0.2513 0.2530 0.2515; 0.2462 0.2685 0.7570; 0.2517 0.7539 0.2488; 0.7525 0.2516 0.2509; 0.7524 0.2520 0.7489; 0.7498 0.7528 0.2494; 0.7492 0.7537 0.7509", "Ga": "0.2479 0.7387 0.7513", "O": "0.2213 0.1940 0.9975; 0.9991 0.2070 0.2908; 0.2926 0.0002 0.2915; 0.2783 0.2976 0.5021; 0.0013 0.2026 0.7092; 0.2973 0.7825 0.9998; 0.9997 0.7898 0.2109; 0.2082 0.4969 0.2091; 0.2045 0.7223 0.4993; 0.9999 0.7948 0.7867; 0.2017 0.4950 0.7974; 0.7984 0.2770 0.9996; 0.4995 0.2905 0.2080; 0.7078 0.9982 0.2115; 0.6998 0.2201 0.4997; 0.4974 0.2893 0.7912; 0.7067 0.9988 0.7890; 0.7228 0.7023 0.0002; 0.5006 0.7068 0.2875; 0.7909 0.4984 0.2883; 0.7783 0.7951 0.4984; 0.5003 0.7083 0.7105; 0.7915 0.4972 0.7100", "F": "0.2977 0.0021 0.7028"}}, "notes_on_the_results": {"doubts": ["The functionals differ more than twofold on the polarisation of its ions' shifts, so their static permittivities are for different states.", "In r²SCAN+rVV10, PBEsol and the LDA the cell is polar, so its permittivity may be a frozen ferroelectric's, and far from that at room temperature."]}, "run_times": ["a search with the learned potential PET-MAD (40 atoms): 222 s on 16 vCPUs (AMD EPYC).", "PBEsol relaxation in VASP, 4 runs (40 atoms): 235 to 379 s each on 32 vCPUs (AMD EPYC, Intel Xeon).", "PBEsol forces on displaced atoms in VASP, 13 runs (40 atoms): 925 to 2,176 s each on 32 vCPUs (AMD EPYC, Intel Xeon).", "r²SCAN+rVV10 relaxation in VASP (40 atoms): 1,828 s on 32 vCPUs (AMD EPYC).", "PBEsol permittivity and Born charges by perturbation theory in VASP, 2 runs (40 atoms): 1,509 to 1,768 s each on 32 vCPUs (AMD EPYC).", "r²SCAN+rVV10 forces on displaced atoms in VASP, 9 runs (40 atoms): 1,063 to 1,873 s each on 32 vCPUs (AMD EPYC, Intel Xeon).", "r²SCAN+rVV10 forces on a crystal that slides across the grid in VASP, 2 runs (40 atoms): 808 to 1,670 s each on 16 vCPUs (AMD EPYC).", "r²SCAN+rVV10 relaxation under constant forces in VASP, 5 runs (40 atoms): 847 to 2,568 s each on 32 vCPUs (AMD EPYC, Intel Xeon).", "r²SCAN+rVV10 levels on a fine mesh in VASP (40 atoms): 881 s on 32 vCPUs (AMD EPYC).", "PBEsol relaxation under constant forces in VASP, 2 runs (40 atoms): 517 to 563 s each on 32 vCPUs (AMD EPYC).", "PBEsol levels on a fine mesh in VASP, 2 runs (40 atoms): 413 to 538 s each on 32 vCPUs (AMD EPYC).", "LDA relaxation in VASP (40 atoms): 645 s on 32 vCPUs (AMD EPYC).", "LDA forces on displaced atoms in VASP, 5 runs (40 atoms): 320 to 1,247 s each on 32 vCPUs (AMD EPYC, Intel Xeon).", "LDA permittivity and Born charges by perturbation theory in VASP (40 atoms): 1,858 s on 32 vCPUs (Intel Xeon).", "LDA relaxation under constant forces in VASP, 2 runs (40 atoms): 370 to 437 s each on 32 vCPUs (AMD EPYC, Intel Xeon).", "LDA levels on a fine mesh in VASP (40 atoms): 606 s on 32 vCPUs (AMD EPYC).", "HSE06 single point in VASP (40 atoms): 1,126 s on 32 vCPUs (AMD EPYC).", "dielectric-dependent hybrid single point in VASP (40 atoms): 811 s on 32 vCPUs (AMD EPYC)."]}